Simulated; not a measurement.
{"formula": "Ta2Mo2C3", "space_group": "C2/m", "property": "surface energy and work function", "of": {"face": "(0 0 1)", "termination": "Mo, with C at 0.65 Å beneath it as cut"}, "method": {"name": "r²SCAN on a slab", "program": "dft", "known_error": "In our r²SCAN tests, work functions were 0.2 eV too low on average and up to 0.7 (37 faces of 16 crystals), and five elements' mean surface energies within 21% of measurement; compounds' are untested."}, "notes": ["The surface stress is rough: in our test on one face of a metal, it went from 0.8 to 1.9 N/m with the mesh and the thickness.", "The cut breaks 25.2 Ta–Mo (3.14 Å), 12.6 Mo–C (2.17 Å) and 12.6 Mo–Mo (2.90 Å) bonds per nm², for the two new faces together.", "The slab is bare and stoichiometric. A learned potential (PET-OMat) chose its cut and starting positions, from which r²SCAN relaxed it. A reconstruction may have been missed, and no other thickness was tried.", "The values leave out spin–orbit coupling."], "values": {"surface_energy_J_per_m2": 2.35, "work_function_eV": 3.88, "tensile_surface_stress_averaged_over_directions_N_per_m": 0.8, "outer_atoms_move_out_from_slab_middle_A": {"Mo": -0.27}}, "structure": {"cell": {"a": 10.274, "b": 3.096, "c": 5.358, "beta": 101.74}, "sites": [["Ta", "4i", 0.3776, 0, 0.129], ["Mo", "4i", 0.1375, 0, 0.3683], ["C", "2a", 0, 0, 0], ["C", "4i", 0.2513, 0, 0.7565]], "relaxed_in": "r²SCAN", "starting_structure": "a calculated one from the Alexandria database", "slab": {"atoms": 21, "thickness_A": 15.7, "surface_cell": {"a": 3.1, "b": 5.37, "gamma": 73.2}}}, "ground_state": {"method": "r²SCAN", "program": "dft", "energy_above_hull_meV_per_atom": 44, "magnetic_order": "none"}, "run_times": {"this_property": ["The learned potential PET-OMat, first guess at the structure, which DFT may not use (7 atoms): 8 s on 4 vCPUs (AMD EPYC).", "The learned potential PET-OMat, screening and relaxations of candidate slabs, 3 runs (at most 112 atoms): from 29 s (1 face) to 92 s (15 faces) on 16 vCPUs, summing to 2.6 min.", "r²SCAN relaxation in a fixed cell, 2 runs (cell with vacuum, 7 steps): 64 s (28 atoms, 60 k-points) and 81 s (35 atoms, 36 k-points) on 16 vCPUs (Intel Xeon).", "r²SCAN single point (35 atoms, 72 k-points, cell with vacuum): 60 s on 16 vCPUs (AMD EPYC).", "r²SCAN single point, 4 runs: from 38 s (7 atoms, 2,160 k-points) to 2.2 min (28 atoms, 126 k-points, cell with vacuum) on 4 vCPUs, summing to 4.7 min.", "r²SCAN relaxation in a fixed cell (21 atoms, 84 k-points, cell with vacuum, 8 steps): 37 s on 16 vCPUs (AMD EPYC).", "r²SCAN single point (21 atoms, 198 k-points, cell with vacuum): 36 s on 16 vCPUs (AMD EPYC).", "Together these used 2.2 vCPU-hours.", "These runs were for 3 cuts of its faces together."]}}